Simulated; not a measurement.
{"formula": "BaPt(BO3)2", "space_group": "R-3", "property": "orbital make-up of the electronic states", "method": {"name": "r²SCAN, with Löwdin's projections of the states", "program": "our DFT code", "known_error": "In our tests on 61 crystals, our DFT code and VASP agreed within 0.05 eV on a centre and 1 point on a share nine times in ten, but another choice of orbitals often changes a share by 10 to 60% of itself, and typically moves a centre by 0.1 eV, or by 0.3 for an early metal's d and 0.7 for a metal's p."}, "notes": ["Our DFT code projects the states on free atoms' orbitals, made orthogonal by Löwdin's method, and our own script averages over energy, so counts and shares are approximate.", "A shell's centre is the mean energy of the middle 80% of its filled states, over all its element's atoms, and its marks are the means around their 10% and 90% points. Its count includes its share of the bonds, so a formally empty shell has one too.", "What a shell has below the lowest energy that is counted, as in the 2s bands of N, O and F, is left out, so its count can be short.", "Energies are from the valence-band top, and states are counted down to −12 eV, or −17 for Ba 5p. A shell may have gaps between its marks, so its centre is a mean and needn't be a level. Weight in a distant band can pull a mark far out, and the centre too.", "The shares of the highest filled and the lowest empty state are means over any states that are degenerate with them. Those within 0.3 eV can differ, since a flatter band nearby can outweigh that state.", "The rest of the states lies in shells that aren't named, such as most elements' outer s, or in no orbital, as between the atoms. Most metals' empty p shells aren't projected on, so their neighbours' counts and shares take in part of that weight.", "The empty d shell of Ba is projected on for the shares, and not for the counts.", "The d shell of Ba is wide enough to take in part of the neighbours' states, so its weight in the filled states can be too high.", "These states are calculated without spin–orbit coupling, which would split Ba 5p and Pt 5d.", "The remaining notes are on the crystal's structure and ground state.", "In our tests on compounds of Rh, Ir, Pd, Pt or Au with oxygen or a halogen, the gap in r²SCAN was typically 30 to 50% narrower than HSE06's, which may itself be too wide."], "values": {"filled_shells": {"Ba 5p": {"electrons_per_atom": 5.9, "centre_eV": -10.92, "lower_mark_eV": -11.0, "upper_mark_eV": -9.4}, "Pt 5d": {"electrons_per_atom": 7.7, "centre_eV": -3.3, "lower_mark_eV": -7.2, "upper_mark_eV": -0.3}, "B 2p": {"electrons_per_atom": 1.0, "centre_eV": -5.13, "lower_mark_eV": -7.2, "upper_mark_eV": -2.1}, "O 2p": {"electrons_per_atom": 5.0, "centre_eV": -3.63, "lower_mark_eV": -7.2, "upper_mark_eV": -0.9}}, "shares_within_0.3_eV_of_the_valence_band_top_percent": {"O 2p": 55, "Pt 5d": 40, "Ba 5d": 1, "B 2p": 1, "the rest": 3}, "shares_within_0.3_eV_of_the_conduction_band_bottom_percent": {"Pt 5d": 46, "O 2p": 34, "B 2p": 7, "Ba 5d": 2, "the rest": 10}, "shares_of_the_highest_filled_state_percent": {"O 2p": 56, "Pt 5d": 41, "the rest": 2}, "shares_of_the_lowest_empty_state_percent": {"Pt 5d": 45, "O 2p": 33, "B 2p": 7, "Ba 5d": 4, "the rest": 11}}, "structure": {"cell": {"a": 4.919, "c": 17.923}, "sites": [["Ba", "3a", 0, 0, 0], ["Pt", "3b", 0, 0, 0.5], ["B", "6c", 0, 0, 0.2252], ["O", "18f", 0.0336, 0.4142, 0.898]], "relaxed_in": "r²SCAN", "starting_structure": "a calculated one, made by putting other elements into a structure from the Materials Project or the Crystallography Open Database and relaxing it with the learned potential PET-OMat"}, "ground_state": {"method": "r²SCAN", "program": "our DFT code", "energy_above_hull_meV_per_atom": 26, "magnetic_order": "none"}, "notes_on_the_results": {"notes": ["The highest energy at which Ba 5p holds most of the states is −10.77 eV, and the next band begins 2.50 eV above that."]}, "run_times": {"this_property": ["Our DFT code, r²SCAN single point with density of states, 2 runs (10 atoms, 6×6×6 k-mesh, 14×14×14 k-mesh for the density of states): 17 s each on 16 vCPUs (AMD EPYC).", "Of these, the runs added for the analysis of the shells (methods run: r²SCAN) used 4.5 vCPU-minutes.", "Of these, the runs added for the analysis of the band edges (methods run: r²SCAN) used 4.5 vCPU-minutes.", "A calculation may also rest on runs that weren't added for it."]}}